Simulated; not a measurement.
{"formula": "Au2(SeO3)2(SeO4)", "space_group": "Cmc2_1", "property": "lattice thermal conductivity", "of": {"temperature_K": 300}, "method": {"name": "the phonons' Boltzmann equation with three-phonon, four-phonon and isotope scattering, and wave-like tunnelling between branches, on forces from r²SCAN+rVV10", "program": "The DFT code, phono3py 4.13 and FourPhonon 1.3, with our own scripts for the force constants", "known_error": "Our test against measurement left out runs that failed such a check."}, "notes": ["An element's sites are numbered in the order in which the structure lists them.", "Wavevectors q are in the reciprocal axes of the conventional cell.", "The values leave out spin–orbit coupling.", "The remaining notes are on the crystal's structure and ground state.", "In our tests on compounds of Rh, Ir, Pd, Pt or Au with oxygen or a halogen, the gap in r²SCAN+rVV10 was typically 30 to 50% narrower than HSE06's, which may itself be too wide."], "caution": "Some of these results are doubtful; see the notes after them.", "structure": {"cell": {"a": 16.738, "b": 6.293, "c": 8.269}, "sites": [["Au", "8b", 0.1597, 0.0324, 0], ["Se", "4a", 0, 0.1351, 0.6558], ["Se", "8b", 0.1605, 0.4587, 0.3785], ["O", "4a", 0, 0.2349, 0.476], ["O", "4a", 0, 0.2897, 0.8111], ["O", "8b", 0.0793, 0.0362, 0.1783], ["O", "8b", 0.1533, 0.3461, 0.0219], ["O", "8b", 0.1698, 0.2776, 0.535], ["O", "8b", 0.2402, 0.0287, 0.8212]], "relaxed_in": "r²SCAN+rVV10", "starting_structure": "a measured one from the Crystallography Open Database"}, "values": {"conductivity_W_per_m_K": null}, "ground_state": {"method": "r²SCAN+rVV10", "program": "dft", "energy_above_hull_meV_per_atom": 8, "magnetic_order": "none"}, "notes_on_the_results": {"notes": ["The conductivity isn't settled, since the mesh of phonons is too coarse for it.", "The solution itself came to 1.62 W/(m K), as a mean over directions. That and the figures below may be far off, and count as no values. The force constants were fitted to the forces in 70 randomly displaced supercells, with Born charges found by perturbation theory with r²SCAN.", "By direction, the solution came to 1.19 W/(m K) along a, 2.90 along b and 0.77 along c. Across weak bonds the value is the least sure: in three layered crystals, other random supercells moved it by 11 to 24%, and the ratio of the best direction to the worst by up to 37%.", "The heat capacity is 2.11 MJ/(m³ K). In displacements as large as classical thermal motion's, the cubic forces are 15% of the harmonic ones. The strongest bonds set that figure, which says little of a loosely held atom. Over all the modes, most of which carry little heat, the phonons' widths are on average 3.7% of their frequencies, and would be 1.9% without four-phonon scattering. Four-phonon collisions make 41% of the scattering of those that carry the heat.", "Half of the heat is carried by phonons below 48 cm⁻¹, and nine tenths below 288, in a spectrum that reaches 966 and whose widest gap runs from 601 to 654. Half is carried by free paths of over 13 nm, in modes that hold 1.2% of the heat capacity. Half is carried by phonons that are faster than 2.1 km/s, and half by those that live longer than 4.7 ps. These medians follow whichever modes still carry the heat, so more scattering can raise them. Those figures are of the mean over directions. In the worst one, half of the heat is carried by modes that hold 0.33% of the heat capacity, and the carriers' velocities have a median component that way of 1.3 km/s, and their lifetimes a median of 8.7 ps. In the best, those are 0.64%, 3.2 km/s and 4.3 ps.", "By frequency, in steps of 100 cm⁻¹ from zero, the shares of the heat are 77, 10, 4, 3, 1, 0 and 2%, with 4% above 700. By branch, counted from the lowest at each wavevector, the first 6 carry 12, 15, 9, 20, 13 and 1%, and the other 84 together 30%.", "These are the 8 modes with the largest shares of the heat on this mesh of 210 wavevectors, each with its number of equivalent wavevectors, its frequency, speed and lifetime, and their joint share: branch 4 at q = (0, 1/7, 1/5), ×4, 47 cm⁻¹, 4.8 km/s, 11 ps, 5.8%; branch 4 at q = (1/3, 1/7, 1/5), ×8, 48 cm⁻¹, 4.6 km/s, 4.7 ps, 3.9%; branch 2 at q = (1/3, 1/7, 0), ×4, 25 cm⁻¹, 3.1 km/s, 11 ps, 2.3%; branch 2 at q = (0, 1/7, 1/5), ×4, 23 cm⁻¹, 2.4 km/s, 16 ps, 2.2%; branch 5 at q = (0, 1/7, 2/5), ×4, 51 cm⁻¹, 3.7 km/s, 8.9 ps, 2.1%; branch 1 at q = (1/3, 1/7, 1/5), ×8, 20 cm⁻¹, 1.7 km/s, 18 ps, 2.1%; branch 5 at q = (1/3, 1/7, 2/5), ×8, 51 cm⁻¹, 3.4 km/s, 5.2 ps, 2.0%; branch 4 at q = (1/3, 1/7, 2/5), ×8, 48 cm⁻¹, 3.3 km/s, 5.7 ps, 1.9%. The modes nearest Γ also stand for the longer waves that the mesh misses, so their shares, and those of the lowest frequencies, depend on the mesh. The four-phonon rates are sampled at random, so the lifetime and share of a mode that is scattered mostly that way can be far off.", "It would be 79% higher without four-phonon scattering, the same with one isotope of each element, and 1% lower by relaxation times, which treat every collision as resisting the flow. Tunnelling between modes gives 20% of it, or 0.32 W/(m K), which is left out of the shares of the heat above. Our own correction for the longest sound waves, which phono3py's mesh samples poorly, gives 9% of the conductivity. In grains of 100 nm, whose walls scatter every phonon, it is 1.43 W/(m K), or 88% as much. That includes 0.32 W/(m K) of tunnelling, which was calculated again with the walls' scattering added to the modes' widths. Of the heat in those grains, tunnelling aside, half is carried below 50 cm⁻¹ and nine tenths below 346, and the lowest three branches carry 33%. With tunnelling, the conductivity within such a grain is 1.10 W/(m K) along a, 2.54 along b and 0.65 along c. Tunnelling isn't calculated again for the mean values without four-phonon scattering and with one isotope of each element, but is held at 0.32 W/(m K).", "By the fitted force constants, the lowest optical mode at Γ is 27 cm⁻¹, moving the atoms mostly along b, with 51% of its kinetic energy on Au, 29% on Se (20% on Se2) and 20% on O; and the lowest mode of the waves that double the cell, at q = (1, 0, 1/2), is 17 cm⁻¹, moving the atoms mostly along b, with 53% of its kinetic energy on Au, 25% on Se (23% on Se2) and 22% on O. Under 40 cm⁻¹ the fit can be off by tens of cm⁻¹, and can hide a weak instability. A mode can be low because its atoms are heavy, so these shares needn't show which atom is held most loosely.", "The widths and the four-phonon share may be too high, and the conductivity too low, since the crystal has stiff bonds, with phonons up to 966 cm⁻¹, and where such bonds swing, as in a molecular ion, this method can overstate four-phonon scattering.", "A separate calculation of its harmonic spectrum, by frozen waves, found no imaginary mode at its own wavevectors."]}, "run_times": {"this_property": ["Drawing of randomly displaced supercells: 4 s on 4 vCPUs (AMD EPYC).", "r²SCAN+rVV10 single point, 74 runs: from 13 s (90 atoms, 4 k-points) to 89 s (150 atoms, 2×2×2 k-mesh) on 16 vCPUs (AMD EPYC), summing to 42 min.", "r²SCAN DFPT permittivity and Born charges with their ground state (30 atoms, 48 k-points, further k-points of its own for the field's response): 4.3 min on 16 vCPUs (AMD EPYC).", "phono3py and FourPhonon, phonon Boltzmann transport with three-phonon scattering and randomly sampled four-phonon processes, after a fit of force constants to given forces (30 atoms, 210 three-phonon q-points): 9.1 min on 16 vCPUs (AMD EPYC).", "Together these used 15 vCPU-hours."]}}